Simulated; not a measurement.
{"fragment": "CO", "formula": "CO", "face": "θ-CuAl₂(101)", "about": "Part of a network of reactions for the thermal atomic layer deposition of CuAl2 on itself. The slab was cut from the crystal at rev-vdW-DF2's lattice (a = 6.044, c = 4.870 Å), and is 6.3 Å thick, with its lowest 42% of atoms held and Al and Cu outermost. In rev-vdW-DF2 its surface energy is 20% above that of the lowest face that was tried, (001), at chemical potentials midway between those of the film's equilibria with its two neighbouring solids. In rev-vdW-DF2's tests of this slab with Cl, CO and an adatom, a finer k-mesh than the energies' moved an energy of adsorption by up to 0.03 eV (2.5%), a wider cell (where the site was the same) by 0.01 eV (1.1%), and more held layers by 0.11 eV (10.4%), where the percentages are of those energies' mean size. By rev-vdW-DF2's static energies this ending would take up more Al even at the film's Al-poor limit, so a lone fragment here binds to a face that would probably be partly covered. The film is taken to be this form of the crystal, though it may grow in another, or be amorphous.", "method": "Plane-wave PAW DFT. rev-vdW-DF2 made the structures and vibrations, from starts that learned potentials proposed, and r²SCAN+rVV10, optB88-vdW and RPBE are single points on those structures. optB88-vdW is close kin to rev-vdW-DF2, so their agreement shows little, and RPBE has no dispersion, so it binds large fragments too weakly. A star marks what is adsorbed. Each fragment is alone in its cell on a clean face, where a film that grows is crowded and rough. Energies are electronic, with no zero-point energy unless they say so. The slab is Al48Cu24, with its lowest 30 atoms held, in a cell of 1.41 nm² by 22.5 Å, with a dipole correction. Its k-mesh is 2×2 shifted for structures and 3×3 shifted for energies, which are extrapolated from a Gaussian smearing of 0.2 eV. Each energy had a search for lower electronic states. rev-vdW-DF2's also tested for a magnet, and the other methods have spin only where it found one. Free molecules and solids were relaxed in rev-vdW-DF2 too, in cells and meshes of their own, and each method has one cutoff for them and the slab. Atoms count as bonded within 1.22 times the sum of their covalent radii plus 0.1 Å, and hollows of different stacking aren't told apart. Wavenumbers are with the slab held still, so by the reduced mass the stretch of a bond to one of its atoms is too low, by up to about half where that atom is much the lighter.", "search": "The learned potential PET-MAD relaxed 40 starts, which were made by docking it at random sites. It then tried 16 changes to the lowest. Another learned potential relaxed 48 more starts. DFT relaxed 5 of the proposed structures.", "known_errors": ["Against 9 binding energies of H, O and small molecules on Ru, Rh and Ir, derived from measurements, the mean absolute error was 0.33 eV (29% of the mean size) in rev-vdW-DF2, 0.49 (43%) in r²SCAN+rVV10, 0.33 (29%) in optB88-vdW and 0.29 (25%) in RPBE. In rev-vdW-DF2, all of them were too strong. RPBE's error is mostly that of NH₃ and two alkanes, which it binds too weakly or not at all. In rev-vdW-DF2, 7 differences between them of over 0.2 eV (0.61 on average) were 25% off, and 100% had the right sign. So rev-vdW-DF2 missed our pass mark (0.2 eV and 25%, with differences under 50% off and 85% right in sign). Trends between faces are barely tested. No measured case had a halogen, a precursor or a large ligand, or was on Mo or a compound.", "A random 75 early fragments were searched again, about three times as hard and from another seed. In rev-vdW-DF2 that found a state over 0.1 eV lower (3% of a mean formation energy) in 6 of them, by at most 0.8 eV. The larger ones among them had had about 50 to 65 starts on PET-MAD, where later ones have 112."], "adsorption_energy_eV": {"reaction": "CO(g) → CO*", "rev-vdW-DF2": -0.7, "r²SCAN+rVV10": -0.74, "optB88-vdW": -0.67, "RPBE": -0.06, "range": "0.68 eV, 125% of their mean size (0.07 eV without RPBE)", "signs": "agree"}, "formation_energy_eV": {"reaction": "CH4(g) + H2O(g) → CO* + 3 H2(g)", "rev-vdW-DF2": 2.05, "r²SCAN+rVV10": 2.33, "optB88-vdW": 1.96, "RPBE": 2.66, "range": "0.70 eV, 31% of their mean size (0.37 eV without RPBE)", "signs": "agree"}, "desorption": {"about": "Whole, by detailed balance with an ideal gas, assuming that every collision sticks with no barrier, on 15 sites a nm². It may react sooner. The adsorbate's atoms vibrate harmonically on a rigid slab, with imaginary modes and those under 50 cm⁻¹ raised to that, which understates the entropy of what is loosely bound.", "°C": [200, 300, 400], "rev-vdW-DF2_zero_point_change_on_adsorbing_eV": 0.03, "free_energy_of_adsorption_at_10_Pa_eV": {"rev-vdW-DF2": [0.49, 0.73, 0.98], "r²SCAN+rVV10": [0.44, 0.69, 0.93], "optB88-vdW": [0.51, 0.76, 1.0]}, "log10_rate_constant_per_s": {"rev-vdW-DF2": [9.4, 10.6, 11.4], "r²SCAN+rVV10": [8.9, 10.2, 11.1], "optB88-vdW": [9.7, 10.8, 11.6], "range": [0.8, 0.6, 0.5]}, "unbound_at_this_structure_or_too_weakly_bound_for_a_rate_in": ["RPBE"]}, "in_rev-vdW-DF2": {"bonded": "C to 3 Al and 1 Cu; O to 1 Al", "bonds_to_the_slab_Å": {"C1–Al(s)": [2.04, 2.14, 2.37], "C1–Cu(s)": [2.21], "O2–Al(s)": [1.88]}, "own_bonds_Å": {"C1–O2": 1.32}, "bader_charge_e": -2.18, "bader_charges_e": {"C1": -0.88, "O2": -1.3}, "work_function_eV": {"clean": 4.6, "with_it": 4.62}, "d_band_centre_of_the_bonded_atoms_when_clean_eV": -3.3, "largest_move_of_a_slab_atom_Å": 0.42, "wavenumbers_cm-1": "158 256 286 381 453 1118", "poses_and_their_eV_above_it_on_the_structures_mesh": [["C to 3 Al and 1 Cu; O to 1 Al", 0.0], ["C to 1 Cu", 0.02], ["C to 3 Al and 1 Cu; O to 2 Al", 0.15], ["C to 1 Al", 0.26]], "structure_Å": "C1 0.00 0.00 0.15; O2 -0.61 -0.81 0.99; Al(s) 0.20 -0.34 -1.96; Al(s) -1.83 1.28 -0.67; Cu(s) 2.12 -0.41 -0.29; Al(s) 0.85 1.85 0.00; Al(s) -1.88 -1.89 0.14"}, "run_times": ["a search for a fragment's poses with the learned potential PET-MAD (74 atoms): 165 s on 16 vCPUs (AMD EPYC).", "relaxations with a learned potential, and not DFT (74 atoms): 8 s on one shared H100.", "rev-vdW-DF2 relaxation of a slab, 6 runs (72 to 74 atoms): 53 to 256 s each on 16 vCPUs (AMD EPYC, Intel Xeon).", "rev-vdW-DF2 single point on a slab, with a search for lower electronic states, 4 runs (72 to 74 atoms): 18 to 283 s each on 16 vCPUs (AMD EPYC, Intel Xeon).", "r²SCAN+rVV10 single point on a slab, with a search for lower electronic states, 2 runs (72 to 74 atoms): 126 to 152 s each on 16 vCPUs (AMD EPYC, Intel Xeon).", "optB88-vdW single point on a slab, with a search for lower electronic states, 2 runs (72 to 74 atoms): 28 to 43 s each on 16 vCPUs (AMD EPYC).", "RPBE single point on a slab, with a search for lower electronic states, 2 runs (72 to 74 atoms): 21 to 40 s each on 16 vCPUs (AMD EPYC).", "rev-vdW-DF2 force constants of an adsorbate by finite differences in the DFT code (74 atoms): 123 s on 16 vCPUs (AMD EPYC)."]}